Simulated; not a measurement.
{"formula": "FrTl(SeO4)2", "space_group": "R-3", "property": "relaxed structure and formation energy", "method": {"name": "r²SCAN", "program": "our DFT code", "known_error": "On oxides and halides in our tests, it missed measured formation enthalpies by 0.07 eV per atom and volumes by 1% on average."}, "notes": ["A learned potential took the relaxation's first steps, and DFT finished it. No distortion of lower symmetry was looked for, except any that an order of spins or orbitals brings, so the crystal may be unstable against one.", "The values with spin–orbit coupling rest on a further run, with no atom moved. All the others leave it out. In our tests on six compounds, our DFT code and VASP differed by 0.01 eV per atom on average in the coupling's effect on the formation energy.", "The hull is built from a list of measured and predicted phases of these elements, in the same method. Most of those were relaxed by a learned potential and then loosely by DFT, which in a few left the potential's cell as it was.", "A label such as O1 counts that element's sites, in the structure's order.", "Our list of phases has no other structure of this formula, so none was compared.", "Nearly all the compounds of Fr from which the hull is built are copies of like elements' compounds, so a missing competing phase is likelier than usual.", "Francium has no stable isotope, so this crystal is radioactive.", "The gap in r²SCAN is typically 20 to 30% too narrow, by our tests."], "values": {"formation_energy_eV_per_atom": -0.967, "energy_above_hull_meV_per_atom": 0, "band_gap_eV": 2.71, "gap_is_direct": false, "least_direct_gap_eV": 2.83, "density_g_per_cm3": 5.41, "volume_Å3_per_atom": 18.23, "magnetic_order": "none", "formation_energy_with_spin_orbit_eV_per_atom": -0.955, "band_gap_with_spin_orbit_eV": 2.67, "least_direct_gap_with_spin_orbit_eV": 2.78, "dimensions_of_bonding": 3, "is_polar": false, "nearest_neighbours_Å": {"Se–O": 1.62, "Tl–O": 2.25, "Fr–O": 3.22}, "neighbours": {"Fr": "12 O (6 at 3.22 and 6 at 3.81 Å)", "Tl": "6 O at 2.25 Å [TlO₆ octahedron]", "Se": "4 O (1 at 1.62 and 3 at 1.66 Å) [SeO₄ tetrahedron]", "O1": "1 Se at 1.62 Å and 3 Fr at 3.22 Å", "O2": "1 Se at 1.66 Å, 1 Tl at 2.25 Å (Se–O–Tl 129°) and 1 Fr at 3.81 Å"}, "shortest_distances_of_other_pairs_Å": {"Fr–Se": 4.1}, "lowest_mixture_of_other_formulas": [{"formula": "TlSeO4", "space_group": "R-3", "share_of_atoms": 0.5, "formation_energy_eV_per_atom": -0.776, "structure_is_by_analogy": true}, {"formula": "Fr2Se2O7", "space_group": "C2/c", "share_of_atoms": 0.458, "formation_energy_eV_per_atom": -1.182, "structure_is_by_analogy": true}, {"formula": "O2", "space_group": "C2/m", "share_of_atoms": 0.042, "formation_energy_eV_per_atom": -0.028, "structure_is_from": "the Materials Project"}], "energy_above_that_mixture_meV_per_atom": -36}, "structure": {"cell": {"a": 5.197, "c": 28.053}, "sites": [["Fr", "3a", 0, 0, 0], ["Tl", "3b", 0, 0, 0.5], ["Se", "6c", 0, 0, 0.2338], ["O", "6c", 0, 0, 0.2916], ["O", "18f", -0.0033, 0.3003, 0.7856]], "relaxed_in": "r²SCAN", "before_relaxation": {"source": "a guess, made by putting other elements into another crystal's structure, with its cell estimated from like compounds, by learned potentials and a fit to DFT's volumes", "space_group": "R-3", "cell": {"a": 5.196, "c": 27.709}, "sites": [["Fr", "3a", 0, 0, 0], ["Tl", "3b", 0, 0, 0.5], ["Se", "6c", 0, 0, 0.2354], ["O", "6c", 0, 0, 0.2942], ["O", "18f", 0.001, 0.3046, 0.7846]]}}, "notes_on_the_results": {"notes": ["Through its 6 O, Tl shares corners with 6 Se. Through its 4 O, Se shares corners with 3 Tl. That count leaves out Fr.", "The formation energy is relative to bcc Fr (a calculated form, as the solid has never been made), hcp Tl, trigonal Se and O₂ molecules.", "The relaxed crystal is itself among the listed phases, one built by analogy with a form of CsTlSe₂O₈.", "No moments survive from a start with parallel spins.", "The band gap is indirect, from the zone-boundary point k = (0, 0, 1.5) to Γ. The least direct gap lies at a point near k = (0, 0, 0.31). Here k is in the reciprocal axes of the conventional cell."]}, "run_times": {"relaxation_and_ground_state": ["The learned potential PET-MAD, first guess at the structure, which DFT may not use (12 atoms): 13 s on 4 vCPUs (AMD EPYC).", "Our DFT code, r²SCAN single point, 3 runs (12 atoms): from 6 s (32 k-points) to 27 s (49 k-points, spin-polarised) on 4 vCPUs (AMD EPYC), summing to 49 s.", "Our DFT code, r²SCAN relaxation (12 atoms, 49 k-points, 6 steps): 28 s on 4 vCPUs (AMD EPYC).", "Our DFT code, r²SCAN single point with band energies, 3 runs (12 atoms, 49 k-points): from 7 s (bands at 7 k-points) to 15 s (bands at 46 k-points) on 4 vCPUs (AMD EPYC), summing to 30 s.", "Our DFT code, r²SCAN+SOC single point with band energies (12 atoms, 32 k-points, bands at 10 k-points): 20 s on 16 vCPUs (AMD EPYC).", "Together these used 13 vCPU-minutes."]}}